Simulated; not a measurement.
{"formula": "SrGa2O4", "space_group": "P2_1/c", "property": "point defect", "of": {"defect": "O vacancy", "site": ["O", "4e", 0.4524, 0.135, 0.472]}, "method": {"name": "HSE06 supercell at one k-point, with the atoms relaxed from where r²SCAN left them after a search in PBEsol, and corrected for its size, with r²SCAN's changes of energy in a larger supercell of 224 atoms", "program": "VASP 6.6.1, with our DFT code for the band gap and the permittivities, and pydefect 0.10.1 for the correction", "known_error": "Seven anion vacancies' levels were 0.5 eV from measured ones on average; those tests had no larger supercell and no relaxation in the hybrid."}, "notes": ["An element's sites are numbered in the order in which the structure lists them.", "The remaining notes are on the crystal's structure and ground state.", "The gap in r²SCAN is typically 20 to 30% too narrow, by our tests."], "caution": "Some of these results are doubtful; see the notes after them.", "structure": {"cell": {"a": 8.119, "b": 10.752, "c": 12.002, "beta": 131.05}, "sites": [["Sr", "4e", 0.2035, 0.1532, 0.1994], ["Sr", "4e", 0.2208, 0.6089, 0.2256], ["Ga", "4e", 0.1683, 0.1144, 0.905], ["Ga", "4e", 0.2585, 0.6142, 0.9296], ["Ga", "4e", 0.3486, 0.1371, 0.5677], ["Ga", "4e", 0.4025, 0.6348, 0.593], ["O", "4e", 0.0829, 0.5353, 0.7498], ["O", "4e", 0.1056, 0.2413, 0.4542], ["O", "4e", 0.1852, 0.7164, 0.4163], ["O", "4e", 0.2449, 0.5197, 0.0524], ["O", "4e", 0.3165, 0.0266, 0.0794], ["O", "4e", 0.3144, 0.1165, 0.8355], ["O", "4e", 0.4524, 0.135, 0.472], ["O", "4e", 0.4637, 0.7176, 0.7516]], "relaxed_in": "r²SCAN", "starting_structure": "a calculated one from the Materials Project"}, "values": {"host_band_gap_eV": 4.57, "stable_charges": [2, 0], "further_charges_may_be_stable": true, "transition_levels": [{"charges": "+2/0", "above_valence_band_eV": 2.36, "below_conduction_band_eV": 2.21}]}, "ground_state": {"method": "r²SCAN", "program": "our DFT code", "energy_above_hull_meV_per_atom": 0, "magnetic_order": "none"}, "notes_on_the_results": {"notes": ["Charges from +2 to 0 were calculated, in a supercell of 112 atoms whose images lie 12.0 Å apart. There, at one mean-value k-point, away from Γ, VASP relaxed 22 defect structures with PBEsol, and then, with r²SCAN, the best at each charge that the defect held. A relaxation stops, often at its first step in the second functional, once it is predicted to gain under 4 meV more in the first or 8 meV in the second, and that gain is counted. One that runs out of steps may have up to 50 meV left. The size correction (after Kumagai and Oba) uses a static permittivity of 8.9 to 13.2 by axis. Each of three sites of O had its own search through the charges. The numbers here are for the site O7, on which the defect costs least in r²SCAN, to within 0.1 eV, in mid-gap. Of the eight sites that O has, only three were calculated.", "VASP then relaxed the perfect cell and three of the defect's structures in HSE06, on the same lattice. The perfect cell's atoms moved by up to 0.02 Å, which gained 0.08 eV, and the defect's structures were given the same moves beforehand. The valence-band top is the perfect cell's highest level, moved by r²SCAN's step from its k-point to the true top. The gap of 4.57 eV is HSE06's by our DFT code on r²SCAN's structure, plus the 0.04 eV by which relaxing widened it at the cell's k-point.", "With r²SCAN, VASP also relaxed the states that are stable or nearly so in a larger supercell, of 224 atoms whose images lie 16.1 Å apart, and corrected them likewise. That changed their energies by +0.03 eV at +2, +0.02 eV at +1 and 0.00 eV at 0. HSE06 wasn't run in that cell, and its energies at those charges are given the same changes.", "As the Fermi level rises through the gap, the defect's charge goes from +2 to 0. (+2/0) lies 2.36 eV above the valence-band top and 2.21 eV below the conduction-band bottom. It takes more than one electron at once (negative U), and there the charge +1 lies 0.41 eV higher. No negative state was found to be stable in the gap.", "Counting from the valence-band top, the study from r²SCAN's energies, in HSE06's gap of 4.53 eV on r²SCAN's structure, has (+2/0) at 2.24 eV.", "At a charge of +2, its 2 nearest Ga (at first 1.81 Å away) move by 0.1 to 0.9 Å outwards. At a charge of 0, its 2 nearest Ga (at first 1.81 Å away) move about 0.25 Å inwards.", "The defect's own relaxation in HSE06 gained 0.07 eV at +2, 0.04 eV at +1 and 0.03 eV at 0.", "The following capture's numbers are only for information, and aren't settled, since one of its two states isn't counted as stable. At a charge of +1 the defect can capture an electron from the conduction-band bottom, which frees 2.62 eV. The atoms then move, by 3.8 amu^½ Å in mass-weighted distance, and give 1.57 eV to phonons, so the emission peaks at 1.05 eV. Of that relaxation, 0.37 eV is the correction for the cell's size, mostly for the ions' polarisation beyond it. The motion and its forces are only those within the cell. By the forces that set off that motion, the phonons' mean energy is 47 meV, and so the Huang–Rhys factor is 33. That makes the band 0.64 eV wide at half its height in the cold, and 0.76 eV at 300 K. The two states' parabolas cross 0.17 eV up, which is the classical barrier to capture without light. Any error in HSE06's gap passes into these energies. This capture is at the level (+1/0), 1.95 eV above the valence-band top and 2.62 eV below the conduction-band bottom. That isn't among the levels above, since the state at a charge of +1 misses being stable by 0.41 eV where it comes nearest. In that state, with one unpaired electron and 54% of the atoms' spin on two Ga and one O, its 2 nearest Ga (at first 1.81 Å away) move about 0.05 Å inwards.", "No run was made at a negative charge, since the search stops where PBEsol shows no level of the defect's own for more electrons, so such a state isn't ruled out.", "The levels on the other sites are only for information, and are from r²SCAN's energies in the first supercell, counted from HSE06's valence-band top. On O3 it costs 0.15 eV more in mid-gap, and has (+2/0) at 2.72 eV. On O8 it costs 0.65 eV more in mid-gap, and has (+2/0) at 1.92 eV.", "HSE06 often makes so wide a gap too narrow, by a few tenths of an eV or, in the widest, by over 2 eV, so levels may lie further from one edge or both than is given, and one just inside the true gap may be missed."]}, "run_times": {"this_property": ["Our DFT code, r²SCAN single point (56 atoms, 16 k-points): 11 s on 16 vCPUs (AMD EPYC).", "Our DFT code, HSE06 single point with band energies (56 atoms, 8 k-points, bands at 5 k-points): 5.8 min on 32 vCPUs (AMD EPYC).", "Our DFT code, r²SCAN single point with band energies (56 atoms, 36 k-points, bands at 4 k-points): 20 s on 16 vCPUs (AMD EPYC).", "Our DFT code, r²SCAN DFPT Γ-point phonons, permittivity and Born charges with their ground state (56 atoms, 16 k-points, further k-points of its own for the field's response): 9.4 min on 16 vCPUs (AMD EPYC).", "pydefect, finite-size charge corrections, 23 runs: 2 to 4 s each on 4 vCPUs, summing to 59 s.", "Its runs, timed or not, include those on the perfect crystal, and the semilocal search for the defect's structures."]}}